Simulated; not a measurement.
{"material": "amorphous SiO₂/largely crystalline HfO₂ with an oxide layer of 75% V and 25% Sc", "family": "dipole layers between amorphous silica and largely crystalline hafnia", "design": {"dopant": "V", "codopant": "Sc", "share": 25}, "added_cations_1e14_per_cm2": {"Sc": 1.81, "V": 5.44}, "method": "Learned potentials made this structure. NEP89 quenched the two films, and PET-MAD relaxed them, and then, with every mass set to 25 u, melted the middle of the stack at 5000 K, held it at 3200 K for 4.5 ps, cooled it to 1400 K in 9 ps and then to 100 K, and relaxed it. r²SCAN at 500 eV (PAW, Γ point, dipole correction) then relaxed it for up to 12 steps, towards 0.12 eV/Å. Atoms tagged 0 stayed where the potentials put them, and those tagged 2 moved as one body. The undoped stacks' and crystalline oxides' values were calculated beforehand in the DFT code, with the same PAW files. A threshold shift is the vacuum step of a blank, which is the same stack with a layer of HfO₂, less this stack's.", "check_against_measurements": "This method missed its check: for six elements, differences between mean shifts were 0.32 V off, where 0.25 was allowed and predicting no change gives 0.44. That supports a large change's direction, and not its size. The other quantities are unchecked. Measured with Sc alone, in other stacks: −0.05 V for a whole film of its oxide, with fixed charge taken out (Adachi et al., ECS Transactions 11(4), 157, 2007). No measured shift was compared for V.", "limits": "There is no silicon channel, gate metal or fixed charge, and the layer was put at the interface by hand. The potentials have no explicit long-range electrostatics. PET-MAD's energies favour large dipoles more than r²SCAN's do, so it probably exaggerates differences between layers. The slab's free faces can set its gap. The melt's height is fixed by an assumed volume for each oxide, which the added thickness mostly repeats.", "note": "This is one small glass. Its step scatters from glass to glass by 0.6 to 1.2 V, depending on the layer, so only the mean of many is a prediction. A state's shares are as the DFT code divides it among the atoms, and another division would give other shares.", "zero_of_the_shifts": "The blank only adds HfO₂ to HfO₂, which should shift nothing, yet its vacuum step lies 0.26 ± 0.05 V from that of the stack with no layer, for an unknown cause. So the zero of these shifts is unsure by about that much, and those from the blank were mostly more negative than the measured ones. This layer's mean shift is negative from the blank and positive from the stack with no layer, so the calculation doesn't show which way it moves a threshold.", "threshold_shift_of_all_cells_V": {"mean": -0.127, "standard_error": 0.072, "cells": 121, "mean_from_the_stack_with_no_layer": 0.141}, "r2SCAN": {"vacuum_step_hafnia_less_silica_eV": -0.805, "slab_gap_eV": 1.833, "highest_filled_state_shares": {"O": 0.94, "Si": 0.0, "Hf": 0.05, "V": 0.0, "Sc": 0.0}, "lowest_empty_state_shares": {"O": 0.26, "Si": 0.01, "Hf": 0.02, "V": 0.71, "Sc": 0.01}, "threshold_shift_V": -0.161, "largest_force_left_eV_per_angstrom": 0.105, "dopants": {"Sc": {"effective_coordination_number": 5.31, "oxygen_bond_angstrom": 2.126, "share_of_its_oxygens_on_Si": 0.09, "share_of_its_oxygens_on_Hf": 0.55}, "V": {"effective_coordination_number": 3.73, "oxygen_bond_angstrom": 1.712, "share_of_its_oxygens_on_Si": 0.23, "share_of_its_oxygens_on_Hf": 0.45}}, "Si_O_Si_bridges": 44, "oxygens_on_one_Si": 8, "O_O_bonds": 0}, "HSE06_on_that_structure": {"vacuum_step_hafnia_less_silica_eV": -0.793, "slab_gap_eV": 2.986}, "structure_from_the_learned_potentials": {"cell_angstrom": [10.5, 10.5, 30.0], "elements": "O Si Si Si O O O Si O O O O O O O Si O O Si Si O O Si O O Si O O Si O Si O Si O Si O O O Si O O O O O Si Si O O O Si O O O O Si O O Si O O O O O Si O Si O Si Si Si O O O O Hf O O O Hf Hf O Hf O Hf Hf O O Hf O O O O Hf O O O O Hf Hf O O O Hf O O Hf O O O O Hf O Hf Hf O O Hf Hf Hf O O O O O O O O O Hf O O Hf Hf Hf Hf O O O O Hf O O O O O V O V O V O O V O O O O V O Sc O O Sc O O O O V O O", "tags": "00010101100101010011101101110001011110000001000010010101011110101100010112121211111222221212111212222222112122211212121121221211112122121122211111111111111111111111111111", "positions_angstrom": [[7.743, 0.365, 5.759], [9.655, 6.299, 8.378], [7.18, 1.645, 6.634], [9.126, 6.068, 11.455], [1.966, 5.513, 5.961], [2.842, 4.18, 9.882], [10.245, 7.582, 7.593], [2.323, 9.424, 10.5], [2.2, 0.473, 10.959], [6.762, 8.245, 5.565], [7.498, 1.3, 8.212], [10.109, 0.678, 11.061], [8.402, 5.485, 7.727], [5.66, 10.214, 12.144], [0.429, 5.288, 8.299], [9.662, 0.838, 12.646], [3.124, 0.401, 6.985], [3.268, 7.054, 7.723], [6.181, 7.401, 15.814], [3.305, 5.439, 10.802], [5.291, 7.675, 12.727], [9.973, 4.476, 6.008], [6.879, 7.311, 12.922], [7.589, 6.166, 12.012], [5.882, 6.712, 7.552], [1.145, 7.448, 12.195], [6.953, 6.871, 14.483], [7.386, 10.04, 10.263], [1.796, 0.036, 7.855], [5.55, 1.588, 6.435], [4.544, 6.226, 8.31], [1.064, 8.6, 11.059], [3.195, 3.532, 8.402], [9.237, 6.575, 9.916], [0.195, 3.492, 12.222], [9.903, 2.39, 13.068], [1.251, 4.123, 13.37], [1.057, 1.199, 8.75], [6.973, 10.341, 8.761], [4.412, 6.795, 5.425], [4.245, 4.676, 7.928], [9.366, 8.758, 5.573], [4.045, 2.17, 8.51], [2.044, 6.258, 11.442], [7.913, 9.271, 6.154], [8.308, 4.665, 6.33], [7.144, 5.593, 5.526], [2.264, 9.379, 8.901], [4.131, 1.925, 12.246], [2.872, 6.86, 6.146], [5.365, 10.351, 8.403], [4.409, 6.296, 9.94], [7.734, 9.245, 7.802], [3.677, 8.823, 11.114], [6.051, 6.814, 5.94], [0.988, 2.828, 10.982], [7.751, 3.126, 6.304], [7.224, 10.041, 11.871], [10.409, 10.35, 13.653], [7.71, 8.644, 12.531], [10.13, 6.912, 12.397], [1.903, 3.441, 7.39], [9.648, 4.546, 11.619], [0.908, 4.65, 6.867], [1.697, 8.024, 13.582], [4.539, 9.098, 12.446], [0.64, 10.018, 6.884], [0.274, 8.526, 6.393], [4.538, 0.976, 7.553], [0.938, 1.322, 10.388], [1.712, 7.989, 5.755], [8.054, 0.688, 12.6], [1.788, 10.153, 16.375], [2.237, 5.824, 22.754], [10.09, 2.231, 20.495], [10.21, 2.329, 22.547], [5.692, 8.914, 15.673], [2.238, 9.324, 22.756], [4.597, 2.182, 20.405], [4.863, 5.82, 20.469], [6.132, 2.314, 19.02], [10.118, 5.878, 20.424], [8.648, 2.242, 18.413], [3.704, 9.323, 24.154], [6.368, 0.58, 23.052], [7.483, 2.331, 22.755], [4.956, 5.829, 22.57], [6.368, 7.578, 23.052], [3.278, 2.331, 18.807], [4.999, 0.577, 24.527], [0.024, 2.542, 15.864], [7.814, 4.08, 24.571], [10.056, 9.418, 20.405], [6.151, 4.089, 20.92], [9.066, 6.34, 18.536], [7.481, 9.33, 22.757], [2.348, 7.217, 17.0], [3.704, 2.323, 24.154], [8.96, 2.328, 24.135], [10.253, 7.578, 24.502], [7.812, 0.581, 24.57], [10.209, 5.827, 22.547], [3.702, 5.823, 24.152], [4.955, 9.329, 22.571], [0.858, 7.646, 20.907], [2.116, 7.715, 19.203], [2.556, 7.573, 24.57], [6.131, 9.268, 18.967], [2.556, 4.073, 24.57], [4.999, 7.575, 24.527], [1.124, 0.573, 23.035], [3.632, 4.131, 20.586], [1.672, 9.901, 14.475], [1.124, 4.073, 23.032], [3.518, 9.086, 18.708], [2.555, 0.573, 24.575], [7.252, 3.969, 19.183], [8.96, 5.827, 24.134], [2.246, 4.015, 19.131], [3.577, 0.473, 20.503], [10.254, 4.075, 24.503], [0.962, 9.348, 18.971], [10.251, 0.578, 24.502], [4.999, 4.077, 24.528], [8.869, 7.533, 20.686], [4.956, 2.33, 22.571], [6.091, 0.53, 20.86], [8.911, 4.124, 20.291], [4.679, 9.312, 20.416], [2.268, 1.33, 14.099], [2.238, 2.322, 22.756], [7.436, 7.693, 19.265], [1.123, 7.574, 23.032], [8.959, 9.328, 24.135], [7.299, 0.481, 19.11], [7.482, 5.829, 22.755], [7.05, 0.532, 17.002], [6.392, 5.824, 19.074], [7.814, 7.578, 24.569], [6.368, 4.079, 23.053], [10.209, 9.328, 22.547], [1.168, 5.868, 19.141], [0.752, 0.633, 20.948], [3.999, 4.886, 12.2], [10.237, 4.361, 17.539], [10.066, 2.713, 17.473], [2.784, 5.638, 14.815], [5.652, 0.164, 16.146], [9.72, 5.861, 15.636], [8.612, 5.878, 16.931], [4.96, 6.405, 16.22], [3.834, 3.306, 14.437], [3.938, 1.392, 13.714], [6.132, 7.576, 20.914], [7.387, 7.278, 16.947], [8.63, 9.357, 18.904], [3.587, 7.45, 20.61], [3.342, 5.936, 16.841], [0.909, 3.947, 20.82], [2.538, 0.253, 18.172], [3.675, 9.862, 13.606], [3.731, 5.672, 18.543], [0.743, 4.492, 15.586], [4.355, 0.508, 17.073], [2.282, 4.435, 16.936], [0.768, 2.241, 18.669], [7.652, 4.524, 17.067], [3.052, 4.487, 13.62], [5.473, 1.13, 14.708], [8.766, 0.723, 20.538]]}, "structure_after_r2SCAN": {"cell_angstrom": [10.5, 10.5, 30.0], "elements": "O Si Si Si O O O Si O O O O O O O Si O O Si Si O O Si O O Si O O Si O Si O Si O Si O O O Si O O O O O Si Si O O O Si O O O O Si O O Si O O O O O Si O Si O Si Si Si O O O O Hf O O O Hf Hf O Hf O Hf Hf O O Hf O O O O Hf O O O O Hf Hf O O O Hf O O Hf O O O O Hf O Hf Hf O O Hf Hf Hf O O O O O O O O O Hf O O Hf Hf Hf Hf O O O O Hf O O O O O V O V O V O O V O O O O V O Sc O O Sc O O O O V O O", "tags": "00010101100101010011101101110001011110000001000010010101011110101100010112121211111222221212111212222222112122211212121121221211112122121122211111111111111111111111111111", "positions_angstrom": [[7.743, 0.365, 5.759], [9.655, 6.299, 8.378], [7.18, 1.645, 6.634], [9.134, 5.961, 11.399], [1.966, 5.513, 5.961], [2.816, 4.162, 9.866], [10.245, 7.582, 7.593], [2.28, 9.316, 10.497], [2.135, 0.346, 10.997], [6.762, 8.245, 5.565], [7.498, 1.3, 8.212], [10.064, 0.616, 11.016], [8.402, 5.485, 7.727], [5.654, 10.031, 12.077], [0.429, 5.288, 8.299], [9.635, 0.75, 12.61], [3.124, 0.401, 6.985], [3.268, 7.054, 7.723], [6.258, 7.139, 15.667], [3.33, 5.388, 10.791], [5.271, 7.492, 12.648], [9.973, 4.476, 6.008], [6.861, 7.117, 12.796], [7.572, 5.995, 11.867], [5.882, 6.712, 7.552], [1.122, 7.328, 12.188], [6.994, 6.605, 14.324], [7.408, 10.0, 10.241], [1.796, 0.036, 7.855], [5.55, 1.588, 6.435], [4.544, 6.226, 8.31], [1.034, 8.437, 11.002], [3.195, 3.532, 8.402], [9.256, 6.576, 9.907], [0.188, 3.394, 12.164], [9.834, 2.32, 12.99], [1.272, 3.968, 13.301], [1.057, 1.199, 8.75], [6.973, 10.341, 8.761], [4.412, 6.795, 5.425], [4.245, 4.676, 7.928], [9.366, 8.758, 5.573], [4.045, 2.17, 8.51], [2.076, 6.143, 11.506], [7.913, 9.271, 6.154], [8.308, 4.665, 6.33], [7.144, 5.593, 5.526], [2.264, 9.379, 8.901], [4.25, 1.785, 12.124], [2.872, 6.86, 6.146], [5.365, 10.351, 8.403], [4.408, 6.278, 9.937], [7.734, 9.245, 7.802], [3.627, 8.692, 11.096], [6.051, 6.814, 5.94], [1.031, 2.723, 10.974], [7.751, 3.126, 6.304], [7.224, 9.893, 11.836], [10.429, 10.283, 13.593], [7.685, 8.462, 12.426], [10.116, 6.767, 12.395], [1.903, 3.441, 7.39], [9.684, 4.446, 11.493], [0.908, 4.65, 6.867], [1.673, 7.93, 13.555], [4.531, 8.928, 12.405], [0.64, 10.018, 6.884], [0.274, 8.526, 6.393], [4.538, 0.976, 7.553], [0.924, 1.233, 10.384], [1.712, 7.989, 5.755], [8.039, 0.515, 12.616], [1.855, 10.061, 16.288], [2.368, 5.48, 22.544], [10.235, 1.882, 20.297], [10.341, 1.985, 22.337], [5.79, 8.661, 15.498], [2.369, 8.981, 22.546], [4.75, 1.876, 20.195], [4.985, 5.492, 20.273], [6.273, 1.985, 18.803], [10.23, 5.534, 20.221], [8.784, 1.891, 18.184], [3.834, 8.98, 23.944], [6.499, 0.237, 22.842], [7.614, 1.988, 22.545], [5.086, 5.486, 22.36], [6.499, 7.235, 22.842], [3.425, 2.043, 18.609], [5.129, 0.234, 24.317], [0.197, 2.214, 15.667], [7.945, 3.737, 24.361], [10.179, 9.072, 20.194], [6.275, 3.734, 20.704], [9.154, 5.966, 18.342], [7.611, 8.986, 22.547], [2.419, 6.937, 16.835], [3.834, 1.979, 23.944], [9.091, 1.985, 23.925], [10.383, 7.235, 24.292], [7.943, 0.238, 24.36], [10.34, 5.484, 22.337], [3.833, 5.48, 23.942], [5.086, 8.985, 22.361], [0.982, 7.3, 20.706], [2.248, 7.373, 19.024], [2.686, 7.229, 24.36], [6.26, 8.934, 18.756], [2.686, 3.73, 24.36], [5.13, 7.231, 24.317], [1.254, 0.23, 22.825], [3.758, 3.816, 20.397], [1.699, 9.817, 14.404], [1.254, 3.73, 22.822], [3.642, 8.734, 18.52], [2.686, 0.23, 24.365], [7.386, 3.642, 18.967], [9.091, 5.484, 23.924], [2.379, 3.704, 18.944], [3.716, 0.151, 20.24], [10.385, 3.732, 24.293], [1.095, 9.005, 18.788], [10.382, 0.235, 24.292], [5.13, 3.734, 24.318], [8.996, 7.188, 20.475], [5.087, 1.987, 22.361], [6.221, 0.199, 20.649], [9.033, 3.774, 20.088], [4.811, 8.971, 20.205], [2.319, 1.2, 13.883], [2.369, 1.979, 22.546], [7.556, 7.356, 19.06], [1.254, 7.231, 22.822], [9.09, 8.984, 23.925], [7.428, 0.14, 18.904], [7.613, 5.485, 22.545], [7.18, 0.234, 16.791], [6.503, 5.482, 18.879], [7.944, 7.234, 24.359], [6.499, 3.736, 22.843], [10.339, 8.985, 22.337], [1.261, 5.53, 18.929], [0.898, 0.298, 20.726], [4.084, 4.735, 12.106], [10.293, 4.018, 17.32], [10.204, 2.358, 17.265], [2.88, 5.472, 14.655], [5.754, -0.095, 15.975], [9.774, 5.548, 15.426], [8.683, 5.546, 16.731], [5.032, 6.149, 16.069], [3.896, 3.132, 14.328], [4.011, 1.248, 13.589], [6.264, 7.247, 20.704], [7.47, 6.973, 16.778], [8.759, 9.014, 18.695], [3.716, 7.116, 20.444], [3.423, 5.664, 16.675], [1.042, 3.604, 20.616], [2.674, -0.031, 18.107], [3.706, 9.694, 13.58], [3.822, 5.392, 18.374], [0.804, 4.203, 15.44], [4.499, 0.184, 16.974], [2.387, 4.158, 16.74], [0.911, 1.943, 18.469], [7.727, 4.191, 16.843], [3.111, 4.303, 13.494], [5.526, 0.943, 14.584], [8.899, 0.388, 20.322]]}, "run_times": ["melt and quench of 2 cells with the learned potential PET-MAD, 64 runs (170 atoms): 3,135 to 6,532 s each on 4 vCPUs (AMD EPYC).", "r²SCAN relaxation, 127 runs (170 atoms): 95 to 1,466 s each on 16 vCPUs (AMD EPYC, Intel Xeon).", "HSE06 single point, 4 runs (170 atoms): 606 to 835 s each on 16 vCPUs (AMD EPYC)."]}